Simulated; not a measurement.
{"formula": "HoGa", "space_group": "Cmcm", "property": "orbital make-up of the electronic states", "method": {"name": "r²SCAN, with Löwdin's projections of the states", "program": "our DFT code", "known_error": "In our tests on 61 crystals, our DFT code and VASP agreed within 0.05 eV on a centre and 1 point on a share nine times in ten, but another choice of orbitals often changes a share by 10 to 60% of itself, and typically moves a centre by 0.1 eV, or by 0.3 for an early metal's d and 0.7 for a metal's p."}, "notes": ["Our DFT code projects the states on free atoms' orbitals, made orthogonal by Löwdin's method, and our own script averages over energy, so counts and shares are approximate.", "A shell's centre is the mean energy of the middle 80% of its filled states, over all its element's atoms, and its marks are the means around their 10% and 90% points. Its count includes its share of the bonds, so a formally empty shell has one too.", "Energies are from the Fermi level, and states are counted down to −17 eV. A shell may have gaps between its marks, so its centre is a mean and needn't be a level. Weight in a distant band can pull a mark far out, and the centre too.", "Densities of states are of both spins, and are converged to about 5%, except beside narrow peaks and in dips. Those at the Fermi level are averaged over about 0.1 eV, so beside a steep edge they take in its tail.", "The rest of the states lies in shells that aren't named, such as most elements' outer s, or in no orbital, as between the atoms. Most metals' empty p shells aren't projected on, so their neighbours' counts and shares take in part of that weight.", "The d shell of Ho is wide enough to take in part of the neighbours' states, so its weight in the filled states and at the Fermi level can be too high.", "The remaining notes are on the crystal's structure and ground state.", "Ho is calculated as trivalent, with its 4f electrons held in the core, so their moment and levels are left out. Its PAW file is pslibrary's, regenerated with an added f projector that was set by agreement with VASP."], "caution": "The crystal's structure or ground state is in some doubt; see the notes after the results.", "structure": {"cell": {"a": 4.289, "b": 10.753, "c": 4.034}, "sites": [["Ho", "4c", 0, 0.139, 0.25], ["Ga", "4c", 0, 0.4249, 0.25]], "relaxed_in": "r²SCAN", "starting_structure": "a calculated one from the Materials Project"}, "values": {"filled_shells": {"Ho 5d": {"electrons_per_atom": 1.9, "centre_eV": -1.67, "lower_mark_eV": -5.8, "upper_mark_eV": -0.2}, "Ga 4s": {"electrons_per_atom": 1.1, "centre_eV": -6.24, "lower_mark_eV": -8.3, "upper_mark_eV": -3.0}, "Ga 4p": {"electrons_per_atom": 2.4, "centre_eV": -1.9, "lower_mark_eV": -5.7, "upper_mark_eV": -0.5}}, "states_at_the_fermi_level_per_eV_per_atom": 0.54, "mean_states_per_eV_per_atom_in_ranges_from_the_fermi_level": {"−1.5 to 0 eV": 0.82, "−0.3 to 0 eV": 0.59, "0 to 0.3 eV": 0.54, "0 to 1.5 eV": 0.53}, "shares_at_the_fermi_level_percent": {"Ho 5d": 71, "Ga 4p": 24, "Ga 4s": 1, "the rest": 4}, "states_at_the_fermi_level_per_eV_per_atom_of_its_element": {"Ho 5d": 0.77, "Ga 4s": 0.008, "Ga 4p": 0.26}}, "ground_state": {"method": "r²SCAN", "program": "our DFT code", "energy_above_hull_meV_per_atom": 0, "magnetic_order_without_4f_moments": "ferromagnetic"}, "notes_on_the_results": {"notes": ["Within 1.5 eV of the Fermi level the density of states, per eV and atom and averaged over about 0.1 eV, is highest (1.38) at −0.70 eV. It stays above half of that from −1.13 to −0.38 eV. Within 1.5 eV of the Fermi level it is lowest (0.39) at −1.35 eV.", "The remaining notes are on the crystal's structure and ground state.", "DFT often gives a metal weak moments, outside its 4f shells, that the real one lacks, so this one's may not be real."]}, "run_times": {"this_property": ["Our DFT code, r²SCAN single point with density of states (4 atoms, 9×9×9 k-mesh, 4,624-point k-mesh for the density of states, spin-polarised): 32 s on 16 vCPUs (AMD EPYC)."]}}